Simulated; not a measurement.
{"formula": "Sr2In2Bi2P", "space_group": "C2/m", "property": "relaxed structure and formation energy", "method": {"name": "r²SCAN+rVV10", "program": "dft"}, "notes": ["A learned potential took the relaxation's first steps, and DFT finished it. No distortion of lower symmetry was looked for, except any that an order of spins or orbitals brings, so the crystal may be unstable against one.", "The values with spin–orbit coupling rest on a further run, with no atom moved. All the others leave it out.", "The hull is built from a list of measured and predicted phases of these elements, in the same method. Most of those were relaxed by a learned potential and then loosely by DFT, which in a few left the potential's cell as it was.", "Without spin–orbit coupling, which lowers free atoms of Tl, Pb, Bi and Po, the cohesive energy is too high.", "The states at the Fermi level are averaged over about 0.1 eV.", "Our list of phases has no other structure of this formula, so none was compared."], "structure": {"cell": {"a": 12.749, "b": 4.268, "c": 8.467, "beta": 111.81}, "sites": [["Sr", "4i", 0.4901, 0, 0.7428], ["In", "4i", 0.2177, 0, 0.1033], ["Bi", "4i", 0.2014, 0, 0.6062], ["P", "2a", 0, 0, 0]], "relaxed_in": "r²SCAN+rVV10", "before_relaxation": {"source": "a calculated one from the Alexandria database", "space_group": "C2/m", "cell": {"a": 12.957, "b": 4.303, "c": 8.631, "beta": 112.21}, "sites": [["Sr", "4i", 0.4897, 0, 0.7475], ["In", "4i", 0.2185, 0, 0.1075], ["Bi", "4i", 0.2004, 0, 0.6001], ["P", "2a", 0, 0, 0]]}}, "values": {"formation_energy_eV_per_atom": -0.677, "energy_above_hull_meV_per_atom": 85, "cohesive_energy_eV_per_atom": 3.22, "band_gap_eV": 0.0, "states_at_fermi_level_per_eV_per_atom": 0.27, "unenhanced_sommerfeld_coefficient_mJ_per_K2_per_mol_of_atoms": 0.63, "density_g_per_cm3": 6.63, "volume_Å3_per_atom": 30.55, "magnetic_order": "none", "formation_energy_with_spin_orbit_eV_per_atom": -0.678, "band_gap_with_spin_orbit_eV": 0.0, "states_at_fermi_level_with_spin_orbit_per_eV_per_atom": 0.26, "dimensions_of_bonding": 3, "is_polar": false, "nearest_neighbours_Å": {"In–P": 2.58, "Sr–P": 3.02, "In–Bi": 3.13}, "neighbours": {"Sr": "2 P at 3.02 Å (90° apart), 5 Bi (1 at 3.42, 2 at 3.73 and 2 at 3.93 Å) and 1 In at 3.46 Å", "In": "1 P at 2.58 Å, 2 In at 3.06 Å and 2 Bi at 3.13 Å", "Bi": "2 In at 3.13 Å, 2 Bi at 3.31 Å and 5 Sr (1 at 3.42, 2 at 3.73 and 2 at 3.93 Å)", "P": "2 In at 2.58 Å (180° apart) and 4 Sr at 3.02 Å [PIn₂Sr₄ octahedron]"}, "lowest_mixture_of_other_formulas": [{"formula": "Sr5In2Bi6", "space_group": "Pbam", "share_of_atoms": 0.464, "formation_energy_eV_per_atom": -0.859, "structure_is_from": "the Materials Project"}, {"formula": "SrIn2P2", "space_group": "P6_3/mmc", "share_of_atoms": 0.357, "formation_energy_eV_per_atom": -0.781, "structure_is_from": "the Materials Project"}, {"formula": "SrIn2Bi2", "space_group": "P6_3/mmc", "share_of_atoms": 0.179, "formation_energy_eV_per_atom": -0.474, "structure_is_by_analogy": true}], "energy_above_that_mixture_meV_per_atom": 85}, "notes_on_the_results": {"notes": ["The formation energy is relative to fcc Sr (ferromagnetic in r²SCAN+rVV10, unlike the real metal; the moments lower that metal by about 8 meV per Sr atom), fcc In, rhombohedral Bi and black P (measured enthalpies usually start from red P or else from white P, which lies higher).", "No moments survive from a start with parallel spins."], "on_the_method": {"known_error": "On compounds with a large volume per atom in our tests, it missed measured formation enthalpies by 0.06 eV per atom and volumes by 1.7% on average. Its competing phases and elements may have used any of our builds. Put on one zero, their energies agreed within 0.13 meV per atom in nine of ten, but about one magnetic run in fifty ended in another state."}}, "run_times": {"relaxation_and_ground_state": ["The learned potential PET-MAD, first guess at the structure, which DFT may not use (7 atoms): 11 s on 4 vCPUs (AMD EPYC).", "r²SCAN+rVV10 single point, 2 runs (7 atoms): 12 s (60 k-points, spin-polarised) and 13 s (200 k-points, light settings) on 4 vCPUs (AMD EPYC).", "r²SCAN+rVV10 single point, 2 runs (7 atoms): 10 s (450 k-points) and 10 s (200 k-points, spin-polarised, light settings) on 16 vCPUs (AMD EPYC).", "r²SCAN+rVV10 relaxation (7 atoms, 200 k-points, 7 steps): 11 s on 16 vCPUs (AMD EPYC).", "r²SCAN+rVV10 single point with band energies (7 atoms, 240 k-points, bands at 324 k-points): 10 s on 16 vCPUs (AMD EPYC).", "r²SCAN+rVV10 single point with density of states (7 atoms, 108 k-points, 864-point k-mesh for the density of states): 8 s on 16 vCPUs (AMD EPYC).", "r²SCAN+rVV10+SOC single point with density of states (7 atoms, 108 k-points, 864-point k-mesh for the density of states): 32 s on 16 vCPUs (AMD EPYC).", "Together these used 24 vCPU-minutes."]}}